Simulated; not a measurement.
{"formula": "K3Pb2PaTe6", "space_group": "C2/m", "property": "orbital make-up of the electronic states", "method": {"name": "r²SCAN+rVV10, with Löwdin's projections of the states", "program": "our DFT code", "known_error": "In our tests on 61 crystals, our DFT code and VASP agreed within 0.05 eV on a centre and 1 point on a share nine times in ten, but another choice of orbitals often changes a share by 10 to 60% of itself, and typically moves a centre by 0.1 eV, or by 0.3 for an early metal's d and 0.7 for a metal's p."}, "notes": ["Our DFT code projects the states on free atoms' orbitals, made orthogonal by Löwdin's method, and our own script averages over energy, so counts and shares are approximate.", "A shell's centre is the mean energy of the middle 80% of its filled states, over all its element's atoms, and its marks are the means around their 10% and 90% points. Its count includes its share of the bonds, so a formally empty shell has one too.", "In reality the 5f states of Pa are much changed by spin–orbit coupling and by correlation, which are left out, so their figures are only a rough guide.", "The shares of the highest filled and the lowest empty state are means over any states that are degenerate with them. Those within 0.3 eV can differ, since a flatter band nearby can outweigh that state.", "The rest of the states lies in shells that aren't named, such as most elements' outer s, or in no orbital, as between the atoms. Most metals' empty p shells aren't projected on, so their neighbours' counts and shares take in part of that weight.", "The d shell of Pa is wide enough to take in part of the neighbours' states, so its weight in the filled states can be too high.", "These states are calculated without spin–orbit coupling, which would split Pb 6p and Te 5p.", "The remaining notes are on the crystal's structure and ground state.", "Few compounds of Pa have been made, so a missing competing phase is likelier than usual.", "Without spin–orbit coupling, the gap in r²SCAN+rVV10 of a compound of Pb, Bi or Po can be far wider than the real one, as it is in PbTe and Bi₂Te₃.", "With spin–orbit coupling a gap in r²SCAN+rVV10 is usually too narrow, so it needn't be nearer the real one than the gap without."], "values": {"filled_shells": {"K 3p": {"electrons_per_atom": 6.0, "centre_eV": -13.62, "lower_mark_eV": -13.7, "upper_mark_eV": -13.6}, "Pb 6s": {"electrons_per_atom": 2.0, "centre_eV": -6.94, "lower_mark_eV": -9.7, "upper_mark_eV": -1.4}, "Pb 6p": {"electrons_per_atom": 1.7, "centre_eV": null, "lower_mark_eV": null, "upper_mark_eV": -1.2}, "Pa 6d": {"electrons_per_atom": 2.8, "centre_eV": null, "lower_mark_eV": null, "upper_mark_eV": -0.8}, "Pa 5f": {"electrons_per_atom": 1.7, "centre_eV": -0.7, "lower_mark_eV": -1.8, "upper_mark_eV": -0.2}, "Te 5s": {"electrons_per_atom": 1.7, "centre_eV": -9.97, "lower_mark_eV": -10.6, "upper_mark_eV": -8.4}, "Te 5p": {"electrons_per_atom": 4.6, "centre_eV": -1.38, "lower_mark_eV": -2.8, "upper_mark_eV": -0.4}}, "shares_within_0.3_eV_of_the_valence_band_top_percent": {"Te 5p": 72, "Pa 5f": 13, "Pb 6s": 10, "Pa 6d": 2, "Pb 6p": 1, "the rest": 2}, "shares_within_0.3_eV_of_the_conduction_band_bottom_percent": {"Pa 5f": 93, "Te 5p": 4, "Pb 6p": 2, "the rest": 1}, "shares_of_the_highest_filled_state_percent": {"Te 5p": 71, "Pb 6s": 14, "Pa 5f": 14, "the rest": 2}, "shares_of_the_lowest_empty_state_percent": {"Pa 5f": 98, "Pb 6p": 1, "the rest": 1}}, "structure": {"cell": {"a": 8.007, "b": 13.85, "c": 8.409, "beta": 108.46}, "sites": [["K", "2a", 0, 0, 0], ["K", "4g", 0, 0.3244, 0], ["Pb", "4h", 0, 0.1648, 0.5], ["Pa", "2d", 0, 0.5, 0.5], ["Te", "4i", 0.2621, 0, 0.7169], ["Te", "8j", 0.2268, 0.3439, 0.7135]], "relaxed_in": "r²SCAN+rVV10", "starting_structure": "a calculated one from the Alexandria database"}, "ground_state": {"method": "r²SCAN+rVV10", "program": "our DFT code", "energy_above_hull_meV_per_atom": 0, "magnetic_order": "none"}, "notes_on_the_results": {"notes": ["Part of Pb 6p lies far down, among the s bands, which pull its lower mark down to −9.4 eV, and can pull its centre too, which comes out at −2.86 eV, so neither is given as a value.", "Part of Pa 6d lies far down, among the s bands, which pull its lower mark down to −10.0 eV, and can pull its centre too, which comes out at −2.85 eV, so neither is given as a value.", "Energies are from the valence-band top, and states are counted down to −12 eV, or −17 for K 3p, Pb 6s, Pb 6p, Pa 6d, Te 5s and Te 5p. A shell may have gaps between its marks, so its centre is a mean and needn't be a level. Weight in a distant band can pull a mark far out, and the centre too.", "The highest energy at which K 3p holds most of the states is −13.57 eV, and the next band begins 2.50 eV above that."]}, "run_times": {"this_property": ["Our DFT code, r²SCAN+rVV10 single point with density of states (12 atoms, 4×4×4 k-mesh, 567-point k-mesh for the density of states): 1.8 min on 16 vCPUs (Intel Xeon)."]}}